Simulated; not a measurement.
{"step": "CCN* → CN* + C*", "face": "IrAl(110)", "about": "Part of a survey of atoms and small clusters of C, B, Si and P, some with N or O, which a precursor or co-reactant might leave in the thermal atomic layer deposition of IrAl on itself. The slab was cut from the crystal at rev-vdW-DF2's lattice (a = 3.006 Å), and is 6.5 Å thick, with its lowest 50% of atoms held and Al and Ir outermost. In rev-vdW-DF2 it had the lowest surface energy, by only 1 to 3%, of 8 endings of 5 low-index faces that aren't polar, each in its smallest cell, at chemical potentials midway between those of the film's equilibria with its two neighbouring solids. In rev-vdW-DF2's tests of this slab with Cl, CO and an adatom, a finer k-mesh than the energies' moved an energy of adsorption by up to 0.04 eV (2.2%), a wider cell (where the site was the same) by 0.02 eV (1.0%), and more held layers by 0.08 eV (4.1%), where the percentages are of those energies' mean size.", "method": "Plane-wave PAW DFT in our DFT code. rev-vdW-DF2 made the structures and vibrations, from starts that learned potentials proposed, and r²SCAN+rVV10, optB88-vdW and RPBE are single points on those structures. optB88-vdW is close kin to rev-vdW-DF2, so their agreement shows little, and RPBE has no dispersion, so it binds large fragments too weakly. A star marks what is adsorbed. Each fragment is alone in its cell on a clean face, where a film that grows is crowded and rough. Energies are electronic, with no zero-point energy unless they say so. The slab is Al32Ir32, with its lowest 32 atoms held, in a cell of 1.02 nm² by 22.5 Å, with a dipole correction. Its k-mesh is 2×2 shifted for structures and 3×3 for energies, which are extrapolated from a Gaussian smearing of 0.2 eV. Each energy had a search for lower electronic states. rev-vdW-DF2's also tested for a magnet, and the other methods have spin only where it found one. Wavenumbers are with the slab held still, so by the reduced mass the stretch of a bond to one of its atoms is too low, by up to about half where that atom is much the lighter. Reactants and products are each at their lowest found, and apart, from runs that aren't among those timed here. Atoms count as bonded within 1.22 times the sum of their covalent radii plus 0.1 Å, and hollows of different stacking aren't told apart.", "search": "The learned potential PET-MAD began 18 scans and 40 guesses with the bonds half made, and refined the lowest, which it also tried at 24 other places. Another learned potential climbed from 32 copies of the lowest tops. DFT tried 4 of the lowest paths, and a lower one may exist. Moves between sites and conformers are taken to be faster than the step. One calculator jumped between all these structures, which is the likely cause of any warning on its trajectory's energy.", "known_errors": ["Against 15 barriers of small molecules on Ru, Rh, Ir and NiAl, derived from measurements (three are those of functionals that match molecular beams, one of them RPBE), the mean absolute error was 0.41 eV (46% of the mean size) in rev-vdW-DF2, 0.50 (55%) in r²SCAN+rVV10, 0.35 (39%) in optB88-vdW and 0.16 (18%) in RPBE. On average rev-vdW-DF2 put the 7 from the gas 0.56 eV (77%) too low, the 5 splittings on the surface 0.29 eV (31%) too low and the 3 recombinations 0.28 eV (22%) too high. In rev-vdW-DF2, 29 differences between them of over 0.2 eV (0.87 on average) were 58% off, and 86% had the right sign. So rev-vdW-DF2 missed our pass mark (0.2 eV and 25%, with differences under 50% off and 85% right in sign). RPBE met it. Trends between faces are barely tested. No measured case had a halogen, a precursor or a large ligand, or was on Mo or a silicide.", "No measured case had B, Si, P, a bare cluster or a C–C scission, and the error in an energy of formation grows with each atom.", "A random 162 steps were searched again on PET-MAD alone, about three times as hard and from another seed. In rev-vdW-DF2 its top was over 0.1 eV lower (about 14% of a typical barrier) in 24, and that much higher in 11. Only 10 of the lower ones were converged saddles that lead to the products, and those were at most 0.5 eV lower.", "As a test of the program alone, VASP made r²SCAN+rVV10 single points on the same structures for 1099 steps of smaller fragments without spin. Its barriers differed from our DFT code's by a mean 0.004 eV (0.6% of their mean size), and by at most 0.03."], "outcome": "The top is a saddle that was converged on DFT's forces, with a negative curvature along its mode. DFT relaxations from its two sides gave the structures before and after it. Those could stop at 0.05 eV/Å, so either may be a shelf and no true minimum.", "top_above_the_reactants_eV": {"rev-vdW-DF2": 1.31, "r²SCAN+rVV10": 1.36, "optB88-vdW": 1.28, "RPBE": 1.48, "range": "0.20 eV, 15% of their mean size (0.08 eV without RPBE)"}, "reaction_energy_eV": {"rev-vdW-DF2": 0.03, "r²SCAN+rVV10": -0.2, "optB88-vdW": 0.05, "RPBE": 0.32, "range": "0.52 eV, 347% of their mean size (0.25 eV without RPBE)", "signs": "differ"}, "rates": {"about": "By transition-state theory, at kT/h over the highest in free energy of the top and the two sides, with no tunnelling, diffusion or count of equivalent paths. Where two fragments meet, a constant is per site, and is to be multiplied by both coverages. The adsorbate's atoms vibrate harmonically on a rigid slab, with imaginary modes and those under 50 cm⁻¹ raised to that, which understates the entropy of what is loosely bound.", "°C": [200, 300, 400], "forward": {"rev-vdW-DF2_zero_point_change_to_the_top_eV": -0.06, "rev-vdW-DF2_prefactor_over_the_top_at_300_°C_per_s": "4.6e+12", "log10_rate_constant_per_s": {"rev-vdW-DF2": [-0.7, 1.7, 3.3], "r²SCAN+rVV10": [-1.3, 1.2, 2.9], "optB88-vdW": [-0.4, 1.9, 3.6], "RPBE": [-2.5, 0.2, 2.0], "range": [2.1, 1.7, 1.6], "range_without_RPBE": [0.9, 0.7, 0.7]}}, "backward": {"rev-vdW-DF2_zero_point_change_to_the_top_eV": -0.04, "rev-vdW-DF2_prefactor_over_the_top_at_300_°C_per_s": "1.7e+13", "log10_rate_constant_per_s": {"rev-vdW-DF2": [-0.1, 2.3, 3.9], "r²SCAN+rVV10": [-3.0, -0.2, 1.9], "optB88-vdW": [0.5, 2.8, 4.4], "RPBE": [1.2, 3.4, 4.9], "range": [4.2, 3.6, 3.0], "range_without_RPBE": [3.5, 3.0, 2.5]}}}, "in_rev-vdW-DF2": {"apart": {"CCN*": "C to 1 Al and 2 Ir", "C*": "C to 2 Al and 2 Ir", "CN*": "C to 1 Al and 1 Ir; N to 1 Al"}, "along_the_path": {"before": {"eV_against_the_top_on_the_structures_mesh": -1.32, "parting_C1–C2_Å": 1.39, "bonded": "C to 1 Al and 2 Ir"}, "top": {"eV_against_the_top_on_the_structures_mesh": 0.0, "parting_C1–C2_Å": 1.83, "bonded": "C to 1 Al and 2 Ir; C to 1 Ir"}, "after": {"eV_against_the_top_on_the_structures_mesh": -0.54, "parting_C1–C2_Å": 2.93, "bonded": "C to 1 Al and 2 Ir (×2); N to 1 Al"}}, "at_the_top": {"bonds_to_the_slab_Å": {"C1–Ir(s)": [1.92, 2.14], "C1–Al(s)": [1.95], "C2–Ir(s)": [2.01]}, "own_bonds_Å": {"C1–C2": 1.83, "C2–N3": 1.19}, "bader_charge_e": -1.22, "bader_charges_e": {"C1": -0.84, "C2": 0.69, "N3": -1.06}, "work_function_eV": {"clean": 5.22, "with_it": 5.7}, "d_band_centre_of_the_bonded_atoms_when_clean_eV": -1.69, "largest_move_of_a_slab_atom_Å": 1.07, "wavenumbers_cm-1": "307i 70 122 343 348 390 443 754 1991", "structure_Å": "C1 0.00 0.00 0.91; C2 -1.41 -0.64 1.87; N3 -1.38 -0.64 3.06; Al(s) 1.50 -1.24 0.83; Ir(s) -0.03 1.59 -0.16; Ir(s) -1.72 -0.76 -0.11"}}, "notes_on_the_results": {"doubts": ["The top moves an atom of the slab by 1.07 Å, so it doesn't simply lie on the face as that was cut."]}, "run_times": ["a search for a fragment's poses with the learned potential PET-MAD (67 atoms): 263 s on 16 vCPUs (AMD EPYC).", "a search for a step's saddles with the learned potential PET-MAD (67 atoms): 493 s on 16 vCPUs (Intel Xeon).", "rev-vdW-DF2 search for a saddle and its ends in our DFT code, with the learned potential PET-MAD choosing the steps, 2 runs (67 atoms): 513 to 643 s each on 16 vCPUs (AMD EPYC, Intel Xeon).", "rev-vdW-DF2 relaxation of a slab in our DFT code (64 atoms): 18 s on 16 vCPUs (AMD EPYC).", "rev-vdW-DF2 single point on a slab in our DFT code, with a search for lower electronic states, 3 runs (64 to 67 atoms): 18 to 215 s each on 16 vCPUs (AMD EPYC, Intel Xeon).", "r²SCAN+rVV10 single point on a slab in our DFT code, with a search for lower electronic states, 2 runs (64 to 67 atoms): 67 to 137 s each on 16 vCPUs (AMD EPYC, Intel Xeon).", "optB88-vdW single point on a slab in our DFT code, with a search for lower electronic states, 2 runs (64 to 67 atoms): 24 to 122 s each on 16 vCPUs (AMD EPYC, Intel Xeon).", "RPBE single point on a slab in our DFT code, with a search for lower electronic states, 2 runs (64 to 67 atoms): 18 to 20 s each on 16 vCPUs (AMD EPYC).", "searches for saddles and their ends with a learned potential, and not DFT (67 atoms): 10 s on one shared H100.", "rev-vdW-DF2 force constants of an adsorbate by finite differences in our DFT code (67 atoms): 665 s on 16 vCPUs (Intel Xeon)."]}